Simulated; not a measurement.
{"formula": "Mg2HfVO6", "space_group": "P1", "property": "magnetic ordering temperature, exchange couplings and magnons", "method": {"name": "r²SCAN+U (U = 1 eV on V) fit to collinear orders' energies, with a classical Monte Carlo", "program": "The DFT code and UppASD 6.0.2", "known_error": "On oxides and fluorides with a U it was mostly too low, and came within a quarter of the measured ordering temperature for 7 of 9 in our first test but only 1 of 11 in a second, where it gave 0.1 to 2 times the measured one, and it was far too high for a ferromagnetic iodide."}, "notes": ["These values belong to the calculated collinear order, which may well not be the real one, and another order would have others.", "The couplings are from the energies of collinear orders, with the relaxed crystal held. 38 runs were made, in cells of up to 40 atoms. The k-meshes have 24 to 60 points.", "The model leaves out anisotropy, which can hold a collinear order against a small gain.", "The Curie–Weiss temperature is much rougher than an ordering temperature, and can have the wrong sign where couplings compete.", "A coupling's neighbours are the number of such pairs that an atom of its first site has, on average.", "With the same couplings, quantum spins S would have mean-field and Curie–Weiss temperatures (S + 1)/S times as large as these classical ones.", "With a U the couplings and magnons may still be too strong. Classical spins order too low, which can hide that in the temperature.", "The values leave out spin–orbit coupling.", "The remaining notes are on the crystal's structure and ground state.", "r²SCAN+U can choose the wrong magnetic order, or give one to a crystal that really has none.", "A U can give moments to a compound with one d electron that really has none, as it does the metal SrVO₃, and VO₂, whose ions really pair."], "caution": "Some of these results are doubtful; see the notes after them.", "values": {"curie_temperature_K": null, "mean_field_temperature_K": null, "curie_weiss_temperature_K": 5.7, "model_keeps_the_order": false, "magnon_bandwidth_meV": null, "mean_spins_with_what_they_induce_μB": {"V": 1.0}, "chief_couplings": [{"pair": "V–V", "distance_Å": 5.13, "neighbours": 2, "J_meV": 0.1}, {"pair": "V–V", "distance_Å": 5.14, "neighbours": 2, "J_meV": 0.29}, {"pair": "V–V", "distance_Å": 5.18, "neighbours": 2, "J_meV": 0.26}, {"pair": "V–V", "distance_Å": 5.49, "neighbours": 2, "J_meV": 0.04}, {"pair": "V–V", "distance_Å": 5.49, "neighbours": 2, "J_meV": 0.03}, {"pair": "V–V", "distance_Å": 5.52, "neighbours": 2, "J_meV": -0.43}, {"pair": "V–V", "distance_Å": 7.52, "neighbours": 2, "J_meV": 0.17}, {"pair": "V–V", "distance_Å": 7.52, "neighbours": 2, "J_meV": 0.0}, {"pair": "V–V", "distance_Å": 7.57, "neighbours": 2, "J_meV": 0.27}, {"pair": "V–V", "distance_Å": 8.87, "neighbours": 2, "J_meV": 0.0}, {"pair": "V–V", "distance_Å": 8.96, "neighbours": 2, "J_meV": 0.0}, {"pair": "V–V", "distance_Å": 9.12, "neighbours": 4, "J_meV": 0.0}]}, "structure": {"cell": {"a": 5.127, "b": 5.143, "c": 5.49, "alpha": 62.16, "beta": 62.52, "gamma": 60.53}, "sites": [["Mg", "1a", 0, 0, 0], ["Mg", "1a", 0.4958, 0.5109, 0.498], ["Hf", "1a", 0.7915, 0.789, 0.6364], ["V", "1a", 0.2925, 0.3032, 0.1247], ["O", "1a", 0.0861, 0.4031, 0.833], ["O", "1a", 0.176, 0.9311, 0.3206], ["O", "1a", 0.3931, 0.6885, 0.8268], ["O", "1a", 0.5478, 0.2038, 0.3158], ["O", "1a", 0.6733, 0.0951, 0.8295], ["O", "1a", 0.9113, 0.5807, 0.3161]], "relaxed_in": "r²SCAN+U (U = 1 eV on V)", "starting_structure": "a calculated one from the Alexandria database"}, "ground_state": {"method": "r²SCAN+U", "program": "dft", "energy_above_hull_meV_per_atom": 66, "magnetic_order": "ferromagnetic", "kind_of_order_is_decided_in_this_method": false}, "notes_on_the_results": {"notes": ["They are fitted to E = −Σ J e·e over pairs of unit vectors, so a positive J favours parallel spins. There are 16 couplings, out to 9.1 Å, which take in those of longer bonds. Of the couplings, 3 are too small to tell from none, and taken as none. The fit has no separate term for one bond within that reach, at 9.14 Å, so its coupling is either missing or taken in by others. The fit misses the energies by 0.00 meV per spin, where those energies span 2.1 meV per spin.", "All of one atom's couplings add up to: V +1.48 meV.", "Cooled in UppASD, the model ends in another collinear order, 0.04 meV per spin below this order. That gain is 4.5% of the cooled state's energy. In that state the V–V pairs at 5.14 Å that are parallel in this order have a mean cosine of −1.00, and the V–V pairs at 5.52 Å that are parallel in this order have a mean cosine of −1.00.", "In a classical Monte Carlo (UppASD) the cooled state orders at 3.5 K, against 6.0 K in mean field. Since that state isn't the collinear order that was calculated, neither of its temperatures is given as a value.", "The remaining notes are on the crystal's structure and ground state.", "The magnetic order is undecided, since the lowest states are too close to rank with confidence.", "The gap depends on the order: in r²SCAN+U and on the same k-points, another state, with opposed spins and no net moment, has a gap that is 0.13 eV wider."]}, "run_times": {"this_property": ["r²SCAN+U single point, 38 runs (spin-polarised): from 8 s (20 atoms, 48 k-points) to 51 s (40 atoms, 24 k-points) on 16 vCPUs (AMD EPYC), summing to 19 min.", "UppASD, classical Heisenberg Monte Carlo temperature scan with the model's ground state (1 spin and 13 couplings per cell, supercells of some thousands of spins): 25 s on 16 vCPUs (Intel Xeon).", "Together these used 5.1 vCPU-hours."]}}